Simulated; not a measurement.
{"formula": "SrLaCuAlO5", "space_group": "Pbcm", "property": "band gap and magnetic moments under pressure", "method": {"name": "r²SCAN, from cells of slightly less and more volume with the shape and atoms relaxed, at 0 K", "program": "dft", "known_error": "In our tests of r²SCAN on nine mostly stiff crystals without moments, the gap's dE/d ln V was on average 1.0 eV from the measured one and its dE/dP 7 meV per GPa, though a soft crystal's error per GPa can be many times that, and those tests say nothing of a magnet's slopes."}, "notes": ["The remaining notes are on the crystal's structure and ground state.", "r²SCAN can choose the wrong magnetic order, or give one to a crystal that really has none."], "caution": "Some of these results are doubtful; see the notes after them.", "values": {"gap_slope_with_pressure_meV_per_GPa": 0.7, "gap_slope_with_log_volume_eV": -0.07, "least_direct_gap_slope_with_log_volume_eV": -0.56, "log_moment_slope_with_log_volume": 0.13, "hydrostatic_bulk_modulus_GPa": 104}, "structure": {"cell": {"a": 7.952, "b": 11.031, "c": 5.435}, "sites": [["Sr", "4d", 0.2591, 0.0965, 0.25], ["La", "4d", 0.1913, 0.6338, 0.25], ["Cu", "4d", 0.0225, 0.3735, 0.25], ["Al", "4d", 0.4946, 0.3415, 0.25], ["O", "4a", 0, 0, 0], ["O", "4c", 0.0308, 0.25, 0], ["O", "4c", 0.4365, 0.25, 0], ["O", "4d", 0.2851, 0.8557, 0.25], ["O", "4d", 0.3783, 0.4746, 0.25]], "relaxed_in": "r²SCAN", "starting_structure": "a calculated one from the Materials Project"}, "ground_state": {"method": "r²SCAN", "program": "dft", "energy_above_hull_meV_per_atom": 34, "band_gap_eV": 0.61, "magnetic_order": "antiferromagnetic"}, "notes_on_the_results": {"notes": ["With 2% less and more volume (steps of 0.02 in ln V), and the shape and atoms relaxed, in the same magnetic order, the pressure changes by +2.17 and −1.99 GPa, which is a bulk modulus of 104 GPa. Each 1% of volume changes a by 0.58%, b by 0.18% and c by 0.24%.", "The r²SCAN gap changes by +1 meV when squeezed and by −2 meV when stretched, so dE/d ln V is −0.07 eV and dE/dP is 0.7 meV per GPa.", "The least direct gap changes by +11 meV when squeezed and by −12 meV when stretched, so its dE/d ln V is −0.56 eV and its dE/dP is 5.4 meV per GPa.", "The integral of the spin density's size, which is 0.08 μB per atom, changes by −0.28% when squeezed and by +0.26% when stretched, so d ln m/d ln V is 0.13.", "In this method a strain lowers the structure's energy, so it is mechanically unstable, and these results are for it with its symmetry kept.", "A slope of under 1 eV in the volume is within the method's error, so even its sign is unsure.", "The remaining notes are on the crystal's structure and ground state.", "Without a U, the gap in r²SCAN of a compound with moments on an open d shell can be several times too narrow."]}, "run_times": {"this_property": ["r²SCAN relaxation in a fixed cell, 6 runs (36 atoms, 90 k-points, spin-polarised): from 42 s (2 steps) to 3.0 min (6 steps) on 16 vCPUs, summing to 11 min.", "r²SCAN single point with band energies, 3 runs (36 atoms, 90 k-points, bands at 53 k-points, spin-polarised): 55 to 74 s each on 16 vCPUs (AMD EPYC), summing to 3.1 min.", "Together these used 3.7 vCPU-hours."]}}